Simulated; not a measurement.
{"series": "β-Hydride elimination from NHMe in M(NHMe)2, in the gas", "what_changes": "the central atom, M", "about": "These values are gathered from the members' own records, and the series may have further members that aren't given here. A pair of members is compared in the methods that have both. The methods disagree on it if two put it in opposite orders, each by more than any stated margin, and it's otherwise too close to tell if one is within that margin. Signs are counted likewise. A percentage is null where the mean size is within the margin. Agreement between methods doesn't show that they're right.", "quantities": [{"quantity": "the reaction's enthalpy at 298 K, in kJ/mol", "methods_and_checks": ["Single points, in Gaussian bases, on PBE0-D3(BJ) structures, with shared vibrational and spin–orbit terms. CCSD(T) is in a triple-zeta basis, with MP2's correction to quadruple zeta. A member may never have been made. The check that follows covers only the members that are marked as within it. On 16 measured enthalpies of reductive elimination (of H2, CH4, SiH4 or a halogen, mostly from groups 13 and 14), ωB97M-V is off by a mean of 11 kJ/mol (3.7%), and passes the marks that were set beforehand."], "members": [{"member": "Mg(NHMe)2", "ωB97M-V": 144.4, "PBE0-D3(BJ)": 157.2, "r²SCAN-D4": 154.0, "ωB97M(2)": 146.2, "CCSD(T)": 147.4}, {"member": "Zn(NHMe)2", "ωB97M-V": 105.4, "PBE0-D3(BJ)": 119.8, "r²SCAN-D4": 114.0, "ωB97M(2)": 110.7, "CCSD(T)": 111.9}, {"member": "Se(NHMe)2", "ωB97M-V": 67.9, "PBE0-D3(BJ)": 82.0, "r²SCAN-D4": 76.2, "ωB97M(2)": 70.8, "CCSD(T)": 62.2}, {"member": "Te(NHMe)2", "ωB97M-V": 80.9, "PBE0-D3(BJ)": 94.1, "r²SCAN-D4": 88.4, "ωB97M(2)": 84.1, "CCSD(T)": 76.2}], "agreement": {"margin": 4.0, "all methods": {"on_each_member's_sign": {"agree": 4, "disagree": 0}, "on_each_pair's_order": {"agree": 6, "disagree": 0}}, "PBE0-D3(BJ) against ωB97M-V": {"on_each_member's_sign": {"agree": 4, "disagree": 0}, "on_each_pair's_order": {"agree": 6, "disagree": 0}, "mean_difference": 13.6, "mean_absolute_difference_as_percent_of_the_mean_size": 13.7, "mean_absolute_difference_in_changes_between_members_as_percent_of_their_mean_size": 2.2}, "r²SCAN-D4 against ωB97M-V": {"on_each_member's_sign": {"agree": 4, "disagree": 0}, "on_each_pair's_order": {"agree": 6, "disagree": 0}, "mean_difference": 8.5, "mean_absolute_difference_as_percent_of_the_mean_size": 8.5, "mean_absolute_difference_in_changes_between_members_as_percent_of_their_mean_size": 2.6}, "ωB97M(2) against ωB97M-V": {"on_each_member's_sign": {"agree": 4, "disagree": 0}, "on_each_pair's_order": {"agree": 6, "disagree": 0}, "mean_difference": 3.3, "mean_absolute_difference_as_percent_of_the_mean_size": 3.3, "mean_absolute_difference_in_changes_between_members_as_percent_of_their_mean_size": 4.3}, "CCSD(T) against ωB97M-V": {"on_each_member's_sign": {"agree": 4, "disagree": 0}, "on_each_pair's_order": {"agree": 6, "disagree": 0}, "mean_difference": -0.225, "mean_absolute_difference_as_percent_of_the_mean_size": 5.0, "mean_absolute_difference_in_changes_between_members_as_percent_of_their_mean_size": 17.4}}}, {"quantity": "the saddle point's enthalpy over the separate reactants at 298 K, in kJ/mol", "methods_and_checks": ["Single points, in Gaussian bases, on PBE0-D3(BJ) structures, with shared vibrational and spin–orbit terms. CCSD(T) is in a triple-zeta basis, with MP2's correction to quadruple zeta. A member may never have been made. The check that follows covers only the members that are marked as within it. A check on 9 measured activation energies (of β-hydride elimination from alkyls of B, Al and Ga, and of the decay of SiH4, Si2H6 and GeH4) missed its marks, as only 5 gave a saddle in PBE0. With ωB97M-V added for such saddles, 9 of the same cases give one, and ωB97M-V is off by a mean of 10 kJ/mol (6.3%), and most on Si2H6, whose saddle lies under its products. Its changes between like molecules are 83% off, and too few are clear for a verdict."], "members": [{"member": "Mg(NHMe)2", "note": "In enthalpy the saddle lies below the separate products, so parting those takes more than this barrier.", "ωB97M-V": 132.1, "PBE0-D3(BJ)": 129.3, "r²SCAN-D4": 116.6, "ωB97M(2)": 135.8, "CCSD(T)": 134.7}, {"member": "Zn(NHMe)2", "ωB97M-V": 179.3, "PBE0-D3(BJ)": 175.6, "r²SCAN-D4": 163.0, "ωB97M(2)": 181.5, "CCSD(T)": 175.9}, {"member": "Se(NHMe)2", "ωB97M-V": 219.8, "PBE0-D3(BJ)": 194.2, "r²SCAN-D4": 172.1, "ωB97M(2)": 214.3, "CCSD(T)": 201.9}, {"member": "Te(NHMe)2", "ωB97M-V": 211.7, "PBE0-D3(BJ)": 186.9, "r²SCAN-D4": 166.8, "ωB97M(2)": 205.9, "CCSD(T)": 193.4}], "agreement": {"margin": 4.0, "all methods": {"on_each_member's_sign": {"agree": 4, "disagree": 0}, "on_each_pair's_order": {"agree": 5, "disagree": 0, "too_close_to_tell": 1}}, "PBE0-D3(BJ) against ωB97M-V": {"on_each_member's_sign": {"agree": 4, "disagree": 0}, "on_each_pair's_order": {"agree": 6, "disagree": 0}, "mean_difference": -14.2, "mean_absolute_difference_as_percent_of_the_mean_size": 7.7, "mean_absolute_difference_in_changes_between_members_as_percent_of_their_mean_size": 30.3}, "r²SCAN-D4 against ωB97M-V": {"on_each_member's_sign": {"agree": 4, "disagree": 0}, "on_each_pair's_order": {"agree": 5, "disagree": 0, "too_close_to_tell": 1}, "mean_difference": -31.1, "mean_absolute_difference_as_percent_of_the_mean_size": 16.7, "mean_absolute_difference_in_changes_between_members_as_percent_of_their_mean_size": 42.4}, "ωB97M(2) against ωB97M-V": {"on_each_member's_sign": {"agree": 4, "disagree": 0}, "on_each_pair's_order": {"agree": 6, "disagree": 0}, "mean_difference": -1.35, "mean_absolute_difference_as_percent_of_the_mean_size": 2.3, "mean_absolute_difference_in_changes_between_members_as_percent_of_their_mean_size": 12.3}, "CCSD(T) against ωB97M-V": {"on_each_member's_sign": {"agree": 4, "disagree": 0}, "on_each_pair's_order": {"agree": 6, "disagree": 0}, "mean_difference": -9.25, "mean_absolute_difference_as_percent_of_the_mean_size": 5.7, "mean_absolute_difference_in_changes_between_members_as_percent_of_their_mean_size": 26.1}}}]}